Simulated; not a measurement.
{"formula": "BaSr2Al2Sb4", "space_group": "C2/m", "property": "orbital make-up of the electronic states", "method": {"name": "r²SCAN+rVV10, with Löwdin's projections of the states", "program": "our DFT code", "known_error": "In our tests on 61 crystals, our DFT code and VASP agreed within 0.05 eV on a centre and 1 point on a share nine times in ten, but another choice of orbitals often changes a share by 10 to 60% of itself, and typically moves a centre by 0.1 eV, or by 0.3 for an early metal's d and 0.7 for a metal's p."}, "notes": ["Our DFT code projects the states on free atoms' orbitals, made orthogonal by Löwdin's method, and our own script averages over energy, so counts and shares are approximate.", "A shell's centre is the mean energy of the middle 80% of its filled states, over all its element's atoms, and its marks are the means around their 10% and 90% points. Its count includes its share of the bonds, so a formally empty shell has one too.", "Energies are from the Fermi level, and states are counted down to −17 eV. A shell may have gaps between its marks, so its centre is a mean and needn't be a level. Weight in a distant band can pull a mark far out, and the centre too.", "Densities of states are of both spins, and are converged to about 5%, except beside narrow peaks and in dips. Those at the Fermi level are averaged over about 0.1 eV, so beside a steep edge they take in its tail.", "The rest of the states lies in shells that aren't named, such as most elements' outer s, or in no orbital, as between the atoms. Most metals' empty p shells aren't projected on, so their neighbours' counts and shares take in part of that weight.", "The empty d shells of Ba and Sr are projected on for the shares, and not for the counts.", "The d shells of Ba and Sr are wide enough to take in part of the neighbours' states, so their weight at the Fermi level can be too high.", "These states are calculated without spin–orbit coupling, which would split Ba 5p and Sb 5p."], "caution": "The crystal's structure or ground state is in some doubt; see the notes after the results.", "values": {"filled_shells": {"Ba 5p": {"electrons_per_atom": 6.0, "centre_eV": -13.67, "lower_mark_eV": -13.8, "upper_mark_eV": -12.7}, "Al 3p": {"electrons_per_atom": 1.9, "centre_eV": null, "lower_mark_eV": null, "upper_mark_eV": -1.7}, "Sb 5s": {"electrons_per_atom": 1.7, "centre_eV": -9.21, "lower_mark_eV": -10.6, "upper_mark_eV": -5.2}, "Sb 5p": {"electrons_per_atom": 4.3, "centre_eV": -2.45, "lower_mark_eV": -4.9, "upper_mark_eV": -0.9}}, "states_at_the_fermi_level_per_eV_per_atom": 0.051, "mean_states_per_eV_per_atom_in_ranges_from_the_fermi_level": {"−1.5 to 0 eV": 0.39, "−0.3 to 0 eV": 0.079, "0 to 0.3 eV": 0.059, "0 to 1.5 eV": 0.39}, "shares_at_the_fermi_level_percent": {"Sb 5p": 48, "Al 3p": 13, "Sr 4d": 12, "Sb 5s": 4, "Ba 5d": 4, "the rest": 19}, "states_at_the_fermi_level_per_eV_per_atom_of_its_element": {"Ba 5d": 0.017, "Sr 4d": 0.029, "Al 3p": 0.03, "Sb 5s": 0.005, "Sb 5p": 0.055}}, "structure": {"cell": {"a": 17.172, "b": 4.462, "c": 8.196, "beta": 110.37}, "sites": [["Ba", "2a", 0, 0, 0], ["Sr", "4i", 0.1249, 0, 0.5426], ["Al", "4i", 0.3268, 0, 0.0186], ["Sb", "4i", 0.2176, 0, 0.2017], ["Sb", "4i", 0.4711, 0, 0.2857]], "relaxed_in": "r²SCAN+rVV10", "starting_structure": "a calculated one from the Alexandria database"}, "ground_state": {"method": "r²SCAN+rVV10", "program": "our DFT code", "energy_above_hull_meV_per_atom": 82, "magnetic_order": "none"}, "notes_on_the_results": {"notes": ["Part of Al 3p lies far down, among the s bands, which pull its lower mark down to −10.0 eV, and can pull its centre too, which comes out at −4.69 eV, so neither is given as a value.", "Within 1.5 eV of the Fermi level the density of states, per eV and atom and averaged over about 0.1 eV, is highest (0.86) at the upper end of that range. Within 1.5 eV of the Fermi level it is lowest (0.037) at +0.05 eV.", "The remaining notes are on the crystal's structure and ground state.", "The ground state's bands, in r²SCAN+rVV10, touch or overlap only slightly, and that functional can close a real gap."]}, "run_times": {"this_property": ["Our DFT code, r²SCAN+rVV10 single point with density of states, 2 runs (9 atoms, 320 k-points, 2,025-point k-mesh for the density of states): 77 to 78 s each on 16 vCPUs (AMD EPYC).", "Of these, the runs added for the analysis of the shells (methods run: r²SCAN+rVV10) used 21 vCPU-minutes.", "Of these, the runs added for the analysis of the Fermi level (methods run: r²SCAN+rVV10) used 21 vCPU-minutes.", "A calculation may also rest on runs that weren't added for it."]}}